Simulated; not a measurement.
{"material": "amorphous Y₉₀Hf₅Ta₅ oxide", "family": "amorphous high-κ oxides", "design": {"base": "Y", "second": "Ta", "second_percent": 5, "third": "Hf", "third_percent": 5, "fourth": null, "fourth_percent": 0, "nitrogen": 0}, "nominal_atomic_percent": {"Hf": 1.94, "O": 61.17, "Ta": 1.94, "Y": 34.95}, "method": "The learned potential PET-MAD-S 1.6 cooled 6 melts of about 102 atoms (starting temperature 3800 to 4300 K) at 87 to 810 K/ps, with its pressure corrected to DFT's, to 45% of their starting temperature, and then to 300 K in a few ps. r²SCAN+rVV10 then relaxed each glass's atoms and volume at 0 K. Springs kept the hot anions from pairing. So fast a quench leaves more disorder than a real glass has, and the composition may really crystallise or unmix. VASP then calculated the cells in r²SCAN+rVV10 at one k-point, without spin. A cell counts as relaxed if no force is over 0.15 eV/Å. A learned potential proposes how the ions follow a strain or a field, and directions in which it slides are pinned. That can leave one cell's modulus a fifth too high. The moduli are Voigt's averages, an upper bound. Neighbours are counted within 1.32 times the cation's usual distance to its three nearest anions, and their means are over the cations. The mean bond length averages each kind of bond's median. The formation energy is from the elements' crystals and molecules, whose runs had their own cutoff and k-meshes, with no correction. The electrons' responses are plain r²SCAN's. The spectrum is of independent electrons on a finer mesh, with the empty bands raised by HSE06's shift. Tauc's line is fitted where α is 30,000 to 200,000 per cm, and no gap is given where it ends well below the cells' lowest transitions. The index is at 633 nm, from ε∞ in a finite field, with that spectrum's dispersion.", "check_against_measurements": {"summary": "Against measurements on dense films and bulk glasses of oxides and oxynitrides, this method's mean error, and its root-mean-square error in a change, were: density 1% low and 5% (45 cases); Young's modulus 18% low and 21% (29 cases); index 1% high and 3% (34 cases); dielectric constant κ 3% low and 37% (76 cases); Tauc gap 13% low and 23% (31 cases, and 1 with no value). Over amorphous materials of all sorts, they were 1% high and 2% for 50 bond lengths, and 1% high and 13% for 53 coordination numbers. No formation energy or thermal conductivity was compared.", "properties": {"density": {"bar": "met", "least_change_taken_as_resolved": "12%"}, "Young's modulus": {"bar": "missed, with an error in a change of 21% (23% among films), against a bar of 11% and 64% for predicting no change", "least_change_taken_as_resolved": "26%"}, "refractive index": {"bar": "missed, with an error in a change of 4.1% among films, against a bar of 3.5% and 19% for predicting no change", "least_change_taken_as_resolved": "7%"}, "dielectric constant κ": {"bar": "missed, with an error in a change of 37% (45% among films), against a bar of 15% and 90% for predicting no change", "least_change_taken_as_resolved": "57%"}, "Tauc gap": {"bar": "missed, with an error in a change of 23%, against a bar of 9% and 39% for predicting no change", "least_change_taken_as_resolved": "26%"}, "mean bond length": {"bar": "missed, with an error in a change of 2.7% among films, against a bar of 2% and 22% for predicting no change", "least_change_taken_as_resolved": "4%"}, "mean coordination number": {"bar": "missed, with an error in a change of 13% (15% among films), against a bar of 10% and 69% for predicting no change", "least_change_taken_as_resolved": "17%"}}}, "density_g_per_cm3": {"mean": 5.54, "standard_error": 0.031, "cells": 6}, "youngs_modulus_gpa": {"mean": 114.32, "standard_error": 4.024, "cells": 6}, "refractive_index": {"mean": 2.001, "standard_error": 0.007, "cells": 4}, "static_dielectric_constant": {"mean": 18.575, "standard_error": 0.553, "cells": 4}, "tauc_gap_ev": {"mean": 5.226, "standard_error": 0.078, "cells": 4}, "mean_coordination": {"mean": 6.118, "standard_error": 0.016, "cells": 6}, "mean_bond_length_angstrom": {"mean": 2.261, "standard_error": 0.001, "cells": 6}, "formation_energy_ev_per_atom": {"mean": -3.78, "standard_error": 0.006, "cells": 6}, "reuss_lower_bound_on_youngs_modulus_gpa": 103.018, "neighbours": {"Hf": {"O": {"number": 5.917, "median_distance_angstrom": 2.091}}, "O": {"Hf": {"number": 0.189, "median_distance_angstrom": 2.091}, "Ta": {"number": 0.189, "median_distance_angstrom": 1.976}, "Y": {"number": 3.504, "median_distance_angstrom": 2.286}}, "Ta": {"O": {"number": 5.917, "median_distance_angstrom": 1.976}}, "Y": {"O": {"number": 6.14, "median_distance_angstrom": 2.286}}}, "spectrum": {"note": "Near and below the gap it includes the defect states that so fast a quench leaves.", "photon_energy_ev": [4.2, 4.7, 5.2, 5.7, 6.2, 6.7, 7.2, 7.7, 8.2], "epsilon_2": [0.0, 0.0, 0.042, 0.29, 1.035, 2.136, 3.241, 4.167, 4.722]}, "notes_on_the_results": {"remarks": ["2 of the 6 melts showed Bragg peaks at first, and ended amorphous only when cooled again, faster.", "HSE06's highest filled and lowest empty levels at Γ, which may be a defect's, lie 5.05, 5.20, 4.88, 4.99 eV apart in the cells. It puts the six levels on each side of the gap 1.06 eV further apart, on average, than r²SCAN does.", "Tauc's line is fitted to the cells' mean r²SCAN spectrum of independent electrons, raised by that much, where α is 30,000 to 200,000 cm⁻¹. α first reaches 10,000 cm⁻¹ at 5.35 eV and 100,000 cm⁻¹ at 6.10 eV.", "The cells' own indices are 2.015, 2.009, 1.996, 1.984, and those cells' mean density is 5.538 g/cm³."]}, "run_times": ["melt and quench on the learned potential PET-MAD-S 1.6 (with VASP's single points, to correct its pressure), 6 runs (98 to 103 atoms): 4,434 to 15,657 s each on 4 vCPUs (AMD EPYC).", "r²SCAN+rVV10 relaxation in VASP, 6 runs (98 to 103 atoms): 269 to 985 s each on 16 vCPUs (AMD EPYC, Intel Xeon).", "r²SCAN response to a field in VASP, 4 runs (98 to 103 atoms): 2,258 to 3,347 s each on 16 vCPUs (AMD EPYC).", "r²SCAN+rVV10 force constants in VASP, 4 runs (98 to 103 atoms): 551 to 1,050 s each on 16 vCPUs (AMD EPYC, Intel Xeon).", "r²SCAN+rVV10 elastic constants in VASP, 6 runs (98 to 103 atoms): 718 to 1,918 s each on 16 vCPUs (AMD EPYC).", "HSE06 levels in VASP, 4 runs (98 to 103 atoms): 278 to 460 s each on 16 vCPUs (AMD EPYC).", "r²SCAN optical spectrum in VASP, 4 runs (98 to 103 atoms): 836 to 1,218 s each on 16 vCPUs (AMD EPYC, Intel Xeon)."]}